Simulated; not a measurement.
{"formula": "BeCdSn2As4", "space_group": "I-42m", "property": "Seebeck coefficient against doping and temperature", "of": {"carriers": "electrons"}, "method": {"name": "Boltzmann equation at a constant relaxation time, on r²SCAN's bands with spin–orbit coupling and without rVV10", "program": "The DFT code and BoltzTraP2 26.3.1", "known_error": "In our tests on 18 doped crystals with gaps under 1 eV in r²SCAN, it missed 76 measured coefficients by 24 μV/K in the median, and nine in ten by under 100."}, "notes": ["BoltzTraP2 interpolated the bands from 200 k-points that symmetry leaves distinct, and misses further points near the edges by about 1 meV.", "The undoped values hang on the gap, and the coefficient above all on the assumption that electrons and holes have the same relaxation time. At 300 K they hold only for a perfect crystal, since a real one's defects can outnumber so few carriers.", "Each mass is that of one parabolic band with as many electrons and the same conductivity or Seebeck coefficient. Those are of the electrons alone, and count the undoped crystal's own among them.", "The values without an axis are for grains of all orientations side by side.", "While one sign of carrier conducts, the coefficient depends on how the relaxation time changes with energy, and not on its length. The second set of values has scattering in proportion to the density of states, which in doped crystals missed measurements by more, nearly always falling short, and sometimes had the wrong sign.", "The highest power factor is sought among the dopings of 10¹⁷ to 10²¹ per cm³ that give the coefficient the carriers' own sign, and leave the Fermi level within 0.5 eV of the gap.", "Doping only moves the Fermi level in the static crystal's bands, which is crude at 10²¹ per cm³. Phonon drag and polarons are left out, and whether the crystal can be so doped or so heated isn't calculated.", "The remaining notes are on the crystal's structure and ground state.", "With spin–orbit coupling a gap in r²SCAN+rVV10 is usually too narrow, so it needn't be nearer the real one than the gap without."], "caution": "Some of these results are doubtful; see the notes after them.", "structure": {"cell": {"a": 5.879, "c": 11.437}, "sites": [["Be", "2a", 0, 0, 0], ["Cd", "2b", 0, 0, 0.5], ["Sn", "4d", 0, 0.5, 0.25], ["As", "8i", 0.2242, 0.2242, 0.1113]], "relaxed_in": "r²SCAN+rVV10", "starting_structure": "a calculated one from the Alexandria database"}, "values": {"net_doping_per_cm3": [1e+18, 1e+19, 1e+20, 1e+21], "seebeck_coefficient_microvolt_per_K": {"300 K": [-312, -136, -41, null], "600 K": [-240, -214, -81, null], "900 K": [-147, -201, -119, null]}, "seebeck_coefficient_with_scattering_by_density_of_states_microvolt_per_K": {"300 K": [-258, -91, -12, null], "600 K": [-255, -157, -31, null], "900 K": [-198, -174, -53, null]}, "seebeck_coefficient_by_axis_microvolt_per_K": {"a": {"300 K": [-313, -137, -42, null], "600 K": [-246, -216, -83, null], "900 K": [-159, -207, -121, null]}, "c": {"300 K": [-309, -134, -39, null], "600 K": [-225, -210, -77, null], "900 K": [-118, -186, -113, null]}}, "conductivity_over_relaxation_time_1e18_per_ohm_m_s": {"300 K": [0.22, 2.1, 16, null], "600 K": [0.45, 2.0, 16, null], "900 K": [1.6, 2.5, 15, null]}, "conductivity_over_relaxation_time_by_axis_1e18_per_ohm_m_s": {"a": {"300 K": [0.23, 2.2, 17, null], "600 K": [0.47, 2.1, 17, null], "900 K": [1.7, 2.7, 16, null]}, "c": {"300 K": [0.2, 1.9, 14, null], "600 K": [0.4, 1.7, 13, null], "900 K": [1.5, 2.2, 12, null]}}, "undoped_seebeck_coefficient_microvolt_per_K": {"300 K": -287, "600 K": -182, "900 K": -134}, "undoped_seebeck_coefficient_with_scattering_by_density_of_states_microvolt_per_K": {"300 K": -306, "600 K": -255, "900 K": -199}, "undoped_seebeck_coefficient_by_axis_microvolt_per_K": {"a": {"300 K": -284, "600 K": -191, "900 K": -147}, "c": {"300 K": -294, "600 K": -160, "900 K": -103}}, "undoped_conductivity_over_relaxation_time_1e18_per_ohm_m_s": {"300 K": 0.0094, "600 K": 0.36, "900 K": 1.6}, "undoped_conductivity_over_relaxation_time_by_axis_1e18_per_ohm_m_s": {"a": {"300 K": 0.0099, "600 K": 0.37, "900 K": 1.7}, "c": {"300 K": 0.0083, "600 K": 0.32, "900 K": 1.4}}, "undoped_carriers_of_each_sign_per_cm3": {"300 K": 3.2e+16, "600 K": 1.4e+18, "900 K": 6.9e+18}, "fermi_level_above_the_conduction_band_bottom_eV": {"300 K": [-0.03, 0.06, 0.26, null], "600 K": [-0.08, 0.02, 0.25, null], "900 K": [-0.06, -0.01, 0.23, null]}, "conductivity_mass_in_electron_masses": {"300 K": [0.13, 0.13, 0.17, null], "600 K": [0.14, 0.15, 0.18, null], "900 K": [0.16, 0.16, 0.19, null]}, "seebeck_mass_in_electron_masses": {"300 K": [0.24, 0.25, 0.3, null], "600 K": [0.26, 0.26, 0.31, null], "900 K": [0.28, 0.28, 0.32, null]}, "highest_power_factor_over_relaxation_time_1e10_W_per_m_K2_s": {"300 K": 3.9, "600 K": 11, "900 K": 21}, "doping_at_that_power_factor_per_cm3": {"300 K": 1e+19, "600 K": 4e+19, "900 K": 1e+20}, "seebeck_coefficient_at_that_power_factor_microvolt_per_K": {"300 K": -132, "600 K": -127, "900 K": -106}, "gap_of_these_bands_eV": 0.25}, "ground_state": {"method": "r²SCAN+rVV10", "program": "dft", "energy_above_hull_meV_per_atom": 10, "magnetic_order": "none"}, "notes_on_the_results": {"notes": ["The undoped crystal's own electrons and holes change the coefficient by 10 μV/K or more up to 10¹⁸ per cm³ at 600 K and up to 10¹⁹ at 900 K, and the second set's often at heavier doping and lower temperature too. Those values hang on the gap, and on giving electrons and holes the same relaxation time. r²SCAN usually makes a gap too narrow. HSE06 gives these bands a gap of 0.60 eV.", "The bands have a gap of 0.25 eV, against a gap of 0.34 eV without spin–orbit coupling.", "Within 0.3 eV of their bottom, the conduction bands have minima at the zone-boundary point k = (0.5, 0.5, 0) (2 valleys) and at Γ (one valley). Here k is in the reciprocal axes of the conventional cell. Valleys with a barrier of under 15 meV between them count as one.", "A null Seebeck coefficient at one doping is where the Fermi level would lie over 0.5 eV beyond the gap, which wasn't calculated.", "The remaining notes are on the crystal's structure and ground state.", "In r²SCAN+rVV10, a gap as narrow as this crystal's is often half the real one, or less."]}, "run_times": {"this_property": ["r²SCAN single point, 2 runs (8 atoms): 9 s (75 k-points) and 13 s (200 k-points) on 4 vCPUs (AMD EPYC).", "r²SCAN single point with band energies, 3 runs (8 atoms, 147 k-points): from 10 s (bands at 7 k-points) to 20 s (bands at 70 k-points) on 4 vCPUs (AMD EPYC), summing to 42 s.", "r²SCAN+SOC single point with band energies, 4 runs (8 atoms, 5×5×5 k-mesh): from 17 s (bands at 27 k-points) to 31 s (bands at 84 k-points) on 16 vCPUs (AMD EPYC), summing to 1.8 min.", "BoltzTraP2, band interpolation and Boltzmann transport (8 atoms, 10 bands, 200 irreducible k-points): 10 s on 4 vCPUs (AMD EPYC).", "BoltzTraP2, band interpolation and search for valleys (8 atoms, 10 bands, 200 irreducible k-points): 11 s on 4 vCPUs (AMD EPYC).", "Together these used 34 vCPU-minutes."]}}